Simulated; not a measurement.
{"material": "amorphous Nd₁O₁.₀₉N₀.₂₇ on GaN", "family": "amorphous insulators on GaN and silicon carbide", "design": {"channel": "GaN", "host": "Nd", "guest": null, "share": 0.4, "nitrogen": 0.2}, "what": "one cell of amorphous Nd₁O₁.₀₉N₀.₂₇", "formula": "Nd41N11O45", "method": "Quenched from the melt with the learned potential PET-MAD, which also gave the vibrations, and relaxed with its cell in r²SCAN (our DFT code). The gap with vibrations is from one snapshot, so its difference from the gap at rest is noisy. A gap is at Γ. It passes over one filled level for every 20 anions, and up to as many empty ones that are spread over fewer than ten atoms. The optical permittivity is from r²SCAN in VASP.", "check_against_measurements": {"summary": "Barriers for holes were compared with 18 photoemission values from three groups, mostly of simple oxides on GaN. A change of insulator within one group's values was 0.63 eV off, against 1.03 eV for predicting no change, but among the metal oxides alone it was hardly better than predicting no change. Barriers for electrons failed the same check (1.6 eV off, no better than no change), and oxynitrides, the interface's own dipole and the other properties are unchecked.", "properties": {"barrier for holes": {"bar": "missed, with an error in a change of 0.63 eV, where 0.5 was allowed and predicting no change gives 1.03", "least_change_taken_as_resolved": "0.65 eV"}}, "failed": {"barrier for electrons": "an error in a change of 1.63 eV, against a bar of 0.50 and 1.60 for predicting no change"}}, "known_limit": "Against 12 measured cases on GaN and SiC, ten of this method's conduction edges were within about 0.8 eV, as often high as low. MgO's was about 3 eV too low, and that of an oxide of Al and Ti 1.5 eV too high. So a change in the barrier for electrons between insulators was no better than predicting none. Where our DFT code holds a lanthanide's 4f shell in the core, it uses pslibrary's PAW files with an added f projector. That projector was set by agreement with VASP, so a repeat in VASP isn't wholly independent.", "caveats": ["The learned potential treated Nd as La. DFT has Nd with its 4f shell in the core, so the edges leave out any 4f levels.", "By our own rule, a cell is partly crystallised if its cations' strongest Bragg peak is over half a perfect crystal's. Glassy ones have 0.15 to 0.4 of it, and some lie between.", "The hybrid's gaps of these glasses can miss those of real films by about 2 eV either way. Silica's is 9.9 eV against a measured 8.9 (Afanas'ev and Stesmans, 2000), and MgO's barriers on GaN are 2.3 eV for holes and 0.1 for electrons, against a measured 1.2 and 2.8 (Supardan and colleagues, 2019)."], "quench_ps": 13.8, "partly_crystallised": false, "density_g_cm3": 6.361, "optical_permittivity_zz": 4.582, "gap_ev": {"r2scan": 2.226, "hse06": 2.957, "dielectric_dependent_pbe0": 3.448, "dielectric_dependent_pbe0_with_vibrations": 3.354}, "cations": {"Nd": {"anions_around": 5.561, "median_bond_angstrom": 2.393}}, "largest_force_left_ev_angstrom": 0.044, "structure_from_learned_potential": {"lattice_angstrom": [[12.319, 0.0, 0.0], [0.0, 12.319, 0.0], [0.0, 0.0, 12.319]], "sites_fractional": [["O", 0.0872, 0.6681, 0.9303], ["Nd", 0.4471, 0.2887, 0.8872], ["Nd", 0.6962, 0.6534, 0.5365], ["Nd", 0.9842, 0.328, 0.9573], ["O", 0.3165, 0.5834, 0.4438], ["O", 0.4703, 0.1931, 0.655], ["O", 0.2169, 0.1376, 0.615], ["Nd", 0.2185, 0.7696, 0.8218], ["O", 0.9185, 0.4615, 0.0954], ["Nd", 0.431, 0.8033, 0.0661], ["N", 0.7803, 0.9811, 0.7696], ["Nd", 0.1659, 0.9569, 0.5805], ["Nd", 0.7783, 0.5684, 0.9958], ["O", 0.206, 0.2664, 0.335], ["O", 0.0731, 0.7579, 0.6869], ["O", 0.7211, 0.166, 0.5401], ["O", 0.021, 0.7861, 0.2125], ["Nd", 0.6322, 0.0962, 0.6911], ["N", 0.6071, 0.9743, 0.2373], ["O", 0.5274, 0.4306, 0.7405], ["O", 0.5563, 0.6987, 0.1732], ["Nd", 0.9019, 0.1474, 0.6615], ["O", 0.5996, 0.7068, 0.6885], ["Nd", 0.3686, 0.0613, 0.7327], ["O", 0.1553, 0.5325, 0.1701], ["Nd", 0.9954, 0.582, 0.7858], ["Nd", 0.2201, 0.5346, 0.9948], ["N", 0.9809, 0.9898, 0.5615], ["O", 0.8421, 0.6968, 0.1136], ["Nd", 0.4155, 0.4758, 0.5729], ["O", 0.3571, 0.7972, 0.254], ["O", 0.9405, 0.3468, 0.3324], ["Nd", 0.1654, 0.6611, 0.5385], ["N", 0.336, 0.688, 0.9569], ["Nd", 0.1426, 0.0814, 0.9067], ["Nd", 0.5136, 0.5316, 0.0785], ["Nd", 0.9612, 0.8025, 0.0049], ["O", 0.1096, 0.4369, 0.8632], ["N", 0.3264, 0.6822, 0.6821], ["Nd", 0.9489, 0.4474, 0.4999], ["O", 0.5427, 0.7886, 0.4442], ["O", 0.368, 0.9764, 0.5316], ["Nd", 0.2285, 0.4571, 0.3285], ["Nd", 0.4476, 0.9473, 0.3434], ["Nd", 0.3473, 0.198, 0.4832], ["Nd", 0.2598, 0.161, 0.1834], ["Nd", 0.6626, 0.8164, 0.8378], ["O", 0.0904, 0.9397, 0.0333], ["N", 0.6053, 0.6499, 0.9387], ["Nd", 0.9544, 0.8863, 0.3947], ["O", 0.1007, 0.1948, 0.0564], ["O", 0.5927, 0.9039, 0.0021], ["O", 0.8363, 0.9459, 0.0481], ["O", 0.7568, 0.2268, 0.7772], ["O", 0.2927, 0.1876, 0.8533], ["Nd", 0.9906, 0.5942, 0.2202], ["Nd", 0.7136, 0.0872, 0.3606], ["Nd", 0.8085, 0.3325, 0.1918], ["N", 0.7721, 0.4767, 0.5856], ["O", 0.57, 0.1376, 0.9042], ["O", 0.0728, 0.5134, 0.6304], ["O", 0.404, 0.4844, 0.2348], ["O", 0.0216, 0.1932, 0.8142], ["Nd", 0.7564, 0.089, 0.9292], ["Nd", 0.9669, 0.0641, 0.1382], ["Nd", 0.0315, 0.1897, 0.3938], ["Nd", 0.7188, 0.4085, 0.7536], ["O", 0.1289, 0.0411, 0.2653], ["N", 0.0024, 0.277, 0.5651], ["O", 0.2167, 0.953, 0.7763], ["O", 0.8559, 0.2046, 0.0528], ["N", 0.6748, 0.2701, 0.3144], ["O", 0.8471, 0.7756, 0.5105], ["O", 0.5229, 0.9353, 0.7352], ["O", 0.2716, 0.3684, 0.5565], ["O", 0.1357, 0.8347, 0.4318], ["Nd", 0.656, 0.3453, 0.4854], ["Nd", 0.1462, 0.3164, 0.6861], ["Nd", 0.4642, 0.6016, 0.8173], ["Nd", 0.1842, 0.8707, 0.2166], ["N", 0.4142, 0.136, 0.3029], ["O", 0.5665, 0.5407, 0.4636], ["O", 0.8554, 0.7292, 0.8474], ["O", 0.347, 0.9831, 0.1079], ["N", 0.8924, 0.0607, 0.314], ["O", 0.8646, 0.4601, 0.8595], ["Nd", 0.5134, 0.0697, 0.0877], ["Nd", 0.4535, 0.8128, 0.6075], ["O", 0.0724, 0.561, 0.3919], ["Nd", 0.6986, 0.8355, 0.1469], ["Nd", 0.4965, 0.3075, 0.2545], ["Nd", 0.4629, 0.6499, 0.3363], ["Nd", 0.9001, 0.8498, 0.6779], ["O", 0.6688, 0.4352, 0.0968], ["O", 0.3953, 0.4596, 0.9431], ["O", 0.4715, 0.3375, 0.4461], ["O", 0.4273, 0.2432, 0.0792]]}, "structure_after_r2scan": {"lattice_angstrom": [[12.346, 0.306, -0.098], [0.306, 11.853, 0.298], [-0.098, 0.298, 12.125]], "sites_fractional": [["O", 0.093, 0.6666, 0.9376], ["Nd", 0.4409, 0.2904, 0.8725], ["Nd", 0.6865, 0.6604, 0.5305], ["Nd", 0.9884, 0.3208, 0.9531], ["O", 0.3212, 0.5879, 0.4474], ["O", 0.4616, 0.2112, 0.6746], ["O", 0.2123, 0.1323, 0.601], ["Nd", 0.2153, 0.7685, 0.8273], ["O", 0.9267, 0.4475, 0.0887], ["Nd", 0.4242, 0.8155, 0.0635], ["N", 0.7744, 0.9771, 0.7721], ["Nd", 0.1531, 0.9494, 0.5898], ["Nd", 0.786, 0.5662, 0.991], ["O", 0.2012, 0.268, 0.3352], ["O", 0.0697, 0.7596, 0.6905], ["O", 0.7167, 0.1631, 0.5401], ["O", 0.0071, 0.7889, 0.2273], ["Nd", 0.628, 0.106, 0.6945], ["N", 0.6145, 0.9741, 0.2384], ["O", 0.5254, 0.4351, 0.7401], ["O", 0.5527, 0.6993, 0.171], ["Nd", 0.9022, 0.1509, 0.6661], ["O", 0.6019, 0.7079, 0.6864], ["Nd", 0.3609, 0.0636, 0.7204], ["O", 0.1552, 0.5272, 0.174], ["Nd", 0.0035, 0.5816, 0.797], ["Nd", 0.2283, 0.5296, 0.0034], ["N", 0.9743, 0.9892, 0.5678], ["O", 0.8433, 0.6834, 0.1222], ["Nd", 0.424, 0.4556, 0.57], ["O", 0.3587, 0.8136, 0.2509], ["O", 0.9317, 0.3789, 0.3285], ["Nd", 0.1697, 0.6527, 0.5482], ["N", 0.3405, 0.6912, 0.9637], ["Nd", 0.1637, 0.0738, 0.9213], ["Nd", 0.5227, 0.5338, 0.0745], ["Nd", 0.9617, 0.7939, 0.0195], ["O", 0.1206, 0.4325, 0.8751], ["N", 0.3226, 0.6939, 0.6843], ["Nd", 0.9491, 0.456, 0.508], ["O", 0.5367, 0.7813, 0.448], ["O", 0.3824, 0.9896, 0.5273], ["Nd", 0.2333, 0.4607, 0.34], ["Nd", 0.4581, 0.9455, 0.3434], ["Nd", 0.3409, 0.1943, 0.4716], ["Nd", 0.2554, 0.165, 0.1813], ["Nd", 0.6584, 0.8188, 0.8366], ["O", 0.0934, 0.9265, 0.042], ["N", 0.6111, 0.6415, 0.9328], ["Nd", 0.952, 0.8845, 0.3983], ["O", 0.0996, 0.1885, 0.0598], ["O", 0.5889, 0.9029, 0.9993], ["O", 0.8372, 0.9427, 0.0515], ["O", 0.7548, 0.2307, 0.7726], ["O", 0.2844, 0.1971, 0.8365], ["Nd", 0.9853, 0.5661, 0.2256], ["Nd", 0.7194, 0.0843, 0.3619], ["Nd", 0.8125, 0.3226, 0.1854], ["N", 0.772, 0.4781, 0.58], ["O", 0.5769, 0.147, 0.9112], ["O", 0.0729, 0.509, 0.6402], ["O", 0.4041, 0.4873, 0.2327], ["O", 0.0273, 0.1807, 0.8151], ["Nd", 0.7586, 0.0895, 0.9306], ["Nd", 0.9705, 0.0566, 0.1368], ["Nd", 0.03, 0.1987, 0.3922], ["Nd", 0.7189, 0.4199, 0.7514], ["O", 0.1335, 0.0406, 0.2671], ["N", 0.0006, 0.2762, 0.5631], ["O", 0.2174, 0.9541, 0.7811], ["O", 0.8604, 0.2004, 0.046], ["N", 0.6741, 0.2667, 0.3038], ["O", 0.8336, 0.7834, 0.5081], ["O", 0.5193, 0.9399, 0.7357], ["O", 0.2668, 0.3712, 0.5489], ["O", 0.1351, 0.8316, 0.4384], ["Nd", 0.6647, 0.349, 0.47], ["Nd", 0.1487, 0.3081, 0.6856], ["Nd", 0.463, 0.6054, 0.8169], ["Nd", 0.1748, 0.8609, 0.233], ["N", 0.4092, 0.1341, 0.2975], ["O", 0.5677, 0.5344, 0.4563], ["O", 0.8584, 0.7246, 0.8575], ["O", 0.3362, 0.0067, 0.0649], ["N", 0.8969, 0.0779, 0.3113], ["O", 0.8688, 0.4604, 0.8523], ["Nd", 0.5078, 0.0745, 0.0816], ["Nd", 0.452, 0.8163, 0.6092], ["O", 0.0783, 0.5606, 0.3996], ["Nd", 0.6964, 0.8298, 0.1434], ["Nd", 0.4929, 0.3027, 0.2513], ["Nd", 0.4585, 0.6461, 0.3324], ["Nd", 0.8907, 0.8489, 0.6774], ["O", 0.6815, 0.4361, 0.0932], ["O", 0.4034, 0.464, 0.9409], ["O", 0.4764, 0.3247, 0.4452], ["O", 0.4203, 0.2515, 0.0754]]}, "run_times": ["r²SCAN and HSE06 on the channel's crystal in our DFT code (4 atoms): 11 s on 16 vCPUs (Intel Xeon).", "melt, quench and vibrations of the glass with PET-MAD, 6 runs (97 atoms): 1,545 to 2,560 s each on 4 vCPUs (AMD EPYC).", "r²SCAN relaxation of the glass in our DFT code, 6 runs (97 atoms): 160 to 1,041 s each on 16 vCPUs (AMD EPYC, Intel Xeon).", "levels of the glass in our DFT code, once with HSE06 and twice with dielectric-dependent PBE0, 6 runs (97 atoms): 299 to 508 s each on 16 vCPUs (AMD EPYC).", "melt and quench of the insulator on the channel with PET-MAD, 10 runs (273 atoms): 1,044 to 17,045 s each on 16 vCPUs (AMD EPYC, Intel Xeon).", "r²SCAN relaxation of the stack in our DFT code, 10 runs (363 atoms): 685 to 1,256 s each on 16 vCPUs (AMD EPYC, Intel Xeon)."]}